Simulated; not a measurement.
{"formula": "BaHfGe2O7", "space_group": "C2", "property": "Bader charges", "method": {"name": "r²SCAN, with Bader's analysis of the density", "program": "our DFT code", "known_error": "In our tests on over 100 crystals, our DFT code's and VASP's mean charges of an element differed by 0.01 e in the median, and by about 0.3 e at most, in perchlorates, where our DFT code's match a calculation with all the electrons."}, "notes": ["A Bader charge is not an oxidation state: in a salt it's usually smaller, and in an alloy it also counts how the atoms share the space.", "Our own script averages the atoms' charges, and gives any maximum of the density on a bond between two like atoms of a non-metal or metalloid to those atoms.", "The values leave out spin–orbit coupling.", "The remaining notes are on the crystal's structure and ground state.", "The gap in r²SCAN is typically 20 to 30% too narrow, by our tests."], "values": {"mean_charges_e": {"Ba": 1.63, "Hf": 2.78, "Ge": 2.48, "O": -1.34}, "mean_basin_volumes_Å3": {"Ba": 23.1, "Hf": 10.4, "Ge": 8.0, "O": 15.5}}, "structure": {"cell": {"a": 7.376, "b": 8.92, "c": 4.867, "beta": 99.07}, "sites": [["Ba", "2a", 0, 0, 0], ["Hf", "2a", 0, 0.5867, 0], ["Ge", "4c", 0.2142, 0.2646, 0.4328], ["O", "2b", 0, 0.1857, 0.5], ["O", "4c", 0.1346, 0.7647, 0.2578], ["O", "4c", 0.1658, 0.4292, 0.2378], ["O", "4c", 0.2045, 0.6263, 0.7727]], "relaxed_in": "r²SCAN", "starting_structure": "a calculated one from the Alexandria database"}, "ground_state": {"method": "r²SCAN", "program": "our DFT code", "energy_above_hull_meV_per_atom": 49, "magnetic_order": "none"}, "run_times": {"this_property": ["Our DFT code, r²SCAN single point with Bader charges (11 atoms, 288 k-points): 40 s on 4 vCPUs (AMD EPYC)."]}}